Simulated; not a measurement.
{"material": "CoAl(110) on ZrO₂(100) (polar orthorhombic hafnia structure)", "family": "metal films on oxides and halides", "design": {"metal": "CoAl(110)", "substrate": "o-ZrO2(100)"}, "interface": "CoAl(110) on ZrO₂(100) (polar orthorhombic hafnia structure)", "metal_structure": "caesium chloride", "model": "A clean film on a clean face, at 0 K. It is strained to a common cell with at least six of its atoms to a layer, and never to a smaller one or a multiple of that, even where the two lattices match, so it usually meets the face at many different sites. The work of adhesion is the work to part them, or twice the metal's surface energy if that is less. The contact angle follows from it by the Young–Dupré equation.", "method": "r²SCAN+rVV10 with PAW at 450 eV, in the DFT code. The learned potential PET-MAD searched for the face's reconstruction and the film's placing, and DFT relaxed the lowest that it found, with the ceramic's lower half held and the film's outer layers rigid. There is no dipole correction. Each material's crystal and surface energy, and an insulator's band edges, were calculated once beforehand, and aren't among this design's timed runs.", "check_against_measurements": {"summary": "The work of adhesion was compared with published wetting, mostly read at second hand (Harding 1970, Ogino 1973, Li 1992, Gladkikh 2015, and others). Nearly all is of liquid drops, whose works were divided by 0.78, the median ratio of the liquids' measured tensions to the calculated surface energies. On 46 pairs, changes were 0.73 J/m² off, against 0.84 for predicting none, but changes of substrate alone were no better than predicting none, and Fe, Co and Ni on silica came out about 1 J/m² too low. So the least change is supported only for a change of metal. A single contact angle, fitted to all pairs, does better, at 0.60. Pairs that reacted in the laboratory were left out, though some are allowed here, such as Ti on MgO. The angle was not scored, and the height and the barrier are unchecked. Three pairs that were found later, on Y₂O₃ and BaTiO₃, were missed by 0.4 to 0.6 J/m², and leave those figures nearly as they are. Only 16 of the listed crystals were compared, so the rest are unchecked, as are films of Sb, Bi and compounds.", "properties": {"work of adhesion": {"bar": "missed, with an error in a change of 0.73 J/m² where at most 0.45 was allowed, and 73% of signs right where 80% were needed", "least_change_taken_as_resolved": "0.8 J/m²"}}, "failed": {"a work of adhesion's change between two substrates": "an error in a change of 0.68 J/m², against a bar of 0.45 and 0.60 for predicting no change"}}, "warnings": ["The film is perfectly ordered, and none of its elements is let gather at a face. Its contact angle is only formal."], "work_of_adhesion_J_per_m2": 1.61, "work_to_part_J_per_m2": 1.61, "work_to_part_before_sides_relax_J_per_m2": 2.78, "work_to_part_by_PET_MAD_J_per_m2": 1.27, "given_back_as_sides_relax_J_per_m2": {"film": 0.19, "ceramic": 0.99}, "contact_angle_degrees": 113, "metal_surface_energy_J_per_m2": 2.67, "ceramic_surface_energy_mean_of_both_faces_J_per_m2": 1.82, "first_layer_above_highest_ceramic_atom_angstrom": 1.41, "first_layer_to_nearest_ceramic_atom": {"Al–O": {"least_angstrom": 1.78, "mean_angstrom": 2.09, "film_atoms": 9, "film_atoms_near_the_least": 7, "near_means_within_angstrom": 0.35}, "Al–Zr": {"least_angstrom": 2.85, "mean_angstrom": 3.04, "film_atoms": 9, "film_atoms_near_the_least": 8, "near_means_within_angstrom": 0.35}, "Co–O": {"least_angstrom": 1.95, "mean_angstrom": 2.36, "film_atoms": 9, "film_atoms_near_the_least": 6, "near_means_within_angstrom": 0.35}, "Co–Zr": {"least_angstrom": 2.68, "mean_angstrom": 2.89, "film_atoms": 9, "film_atoms_near_the_least": 6, "near_means_within_angstrom": 0.35}}, "in_the_top_angstrom_of_a_cell_of_the_bare_face": "2 O and 1 Zr", "area_angstrom2": 102.9, "film_principal_strains": [0.037, -0.0178], "angle_as_laid_between_film_shortest_in_plane_bond_and_face_shortest_repeat_degrees": 0.0, "k_mesh": [5, 2, 1], "electron_barrier_with_HSE06_edges_eV": 1.63, "ceramic_HSE06_gap_on_its_mesh_eV": 5.52, "barrier_range_over_the_middle_atoms_eV": 0.66, "barrier_definition": "The bulk's HSE06 conduction edge, lined up on the electrostatic potential at the slab's middle atoms, less the slab's r²SCAN+rVV10 Fermi level. The range is the span of those atoms' line-ups. That span is between single sites of a thin, relaxed slab, and isn't the mean's error. In 173 test designs the innermost atoms alone moved the mean by at most about 0.25 eV.", "bulk_HSE06_and_r2SCAN_edges_seconds_on_16_CPUs": 137, "crystals": ["ZrO₂ is indexed in Pca21, with a = 5.271 Å, b = 5.061 Å, c = 5.084 Å, as DFT relaxed it. It started from the Materials Project's entry mp-556605, which PET-MAD relaxed first.", "CoAl is indexed in Pm-3m, with a = 2.818 Å, as DFT relaxed it. It started from the Materials Project's entry mp-284, which PET-MAD relaxed first."], "structure_relaxed_by_PET_MAD": {"cell_angstrom": [[5.061, 0.0, 0.0], [0.0, 20.337, 0.0], [0.0, 0.0, 28.577]], "elements": ["O", "O", "O", "O", "O", "O", "O", "O", "Zr", "Zr", "Zr", "Zr", "Zr", "Zr", "Zr", "Zr", "O", "O", "O", "O", "O", "O", "O", "O", "O", "O", "O", "O", "O", "O", "O", "O", "Zr", "Zr", "Zr", "Zr", "Zr", "Zr", "Zr", "Zr", "O", "O", "O", "O", "O", "O", "O", "O", "O", "O", "O", "O", "O", "O", "O", "O", "Zr", "Zr", "Zr", "Zr", "Zr", "Zr", "Zr", "Zr", "O", "O", "O", "O", "O", "O", "O", "O", "O", "O", "O", "O", "O", "O", "O", "O", "Zr", "Zr", "Zr", "Zr", "Zr", "Zr", "Zr", "Zr", "O", "O", "O", "O", "O", "O", "O", "O", "Al", "Al", "Al", "Al", "Al", "Al", "Al", "Al", "Al", "Co", "Co", "Co", "Co", "Co", "Co", "Co", "Co", "Co", "Al", "Al", "Al", "Al", "Al", "Al", "Al", "Al", "Al", "Co", "Co", "Co", "Co", "Co", "Co", "Co", "Co", "Co", "Al", "Al", "Al", "Al", "Al", "Al", "Al", "Al", "Al", "Co", "Co", "Co", "Co", "Co", "Co", "Co", "Co", "Co", "Al", "Al", "Al", "Al", "Al", "Al", "Al", "Al", "Al", "Co", "Co", "Co", "Co", "Co", "Co", "Co", "Co", "Co"], "positions_angstrom": [[0.03, 1.287, 5.5], [0.03, 6.371, 5.5], [0.03, 11.456, 5.5], [0.03, 16.54, 5.5], [2.5, 4.002, 5.714], [2.5, 9.087, 5.714], [2.5, 14.171, 5.714], [2.5, 19.255, 5.714], [1.214, 2.564, 6.45], [1.214, 7.648, 6.45], [1.214, 12.732, 6.45], [1.214, 17.817, 6.45], [3.838, 5.182, 6.616], [3.838, 10.267, 6.616], [3.838, 15.351, 6.616], [3.838, 0.098, 6.616], [2.753, 1.661, 7.29], [2.753, 6.746, 7.29], [2.753, 11.83, 7.29], [2.753, 16.914, 7.29], [0.113, 3.856, 7.591], [0.113, 8.94, 7.591], [0.113, 14.025, 7.591], [0.113, 19.109, 7.591], [0.116, 1.322, 8.09], [0.116, 6.406, 8.09], [0.116, 11.491, 8.09], [0.116, 16.575, 8.09], [2.794, 4.3, 8.458], [2.794, 9.384, 8.458], [2.794, 14.468, 8.458], [2.794, 19.553, 8.458], [3.843, 2.582, 9.055], [3.843, 7.666, 9.055], [3.843, 12.75, 9.055], [3.843, 17.835, 9.055], [1.164, 5.119, 9.337], [1.164, 10.203, 9.337], [1.164, 15.288, 9.337], [1.164, 0.035, 9.337], [2.177, 1.831, 9.902], [2.177, 6.916, 9.902], [2.177, 12.0, 9.902], [2.177, 17.084, 9.902], [4.868, 3.814, 10.425], [4.868, 8.898, 10.425], [4.868, 13.982, 10.425], [4.868, 19.066, 10.425], [4.868, 1.271, 10.615], [4.868, 6.356, 10.615], [4.868, 11.44, 10.615], [4.868, 16.524, 10.615], [2.207, 4.316, 11.136], [2.182, 9.428, 11.175], [2.2, 14.532, 11.151], [2.172, 19.609, 11.16], [1.17, 2.516, 11.631], [1.153, 7.645, 11.682], [1.162, 12.733, 11.657], [1.175, 17.804, 11.693], [3.853, 5.131, 11.949], [3.876, 10.19, 11.974], [3.852, 15.308, 11.99], [3.893, -0.029, 11.983], [2.718, 1.721, 12.842], [2.796, 6.857, 12.599], [2.828, 11.941, 12.558], [2.703, 16.99, 12.769], [0.194, 3.869, 12.939], [0.127, 8.88, 13.033], [0.144, 14.039, 12.916], [0.043, 18.999, 12.949], [0.143, 1.254, 13.188], [0.119, 6.323, 13.411], [0.13, 11.433, 13.347], [0.047, 16.569, 13.458], [2.944, 4.353, 13.779], [2.864, 9.337, 13.86], [2.894, 14.488, 13.833], [2.808, 19.589, 13.809], [4.063, 2.701, 14.265], [3.783, 7.571, 14.388], [3.862, 12.756, 14.305], [3.942, 18.05, 14.446], [1.194, 4.961, 14.584], [1.194, 10.128, 14.576], [1.254, 15.346, 14.544], [1.57, 0.611, 14.637], [3.383, 1.325, 15.614], [2.175, 6.672, 15.293], [2.292, 11.778, 15.149], [2.154, 17.05, 15.528], [1.059, 2.693, 15.058], [0.223, 8.6, 15.661], [0.292, 13.745, 15.313], [0.219, 19.437, 15.562], [3.808, 9.347, 17.058], [5.5, 27.405, 16.963], [2.191, 11.62, 16.975], [3.766, 16.121, 17.063], [5.439, 13.857, 17.092], [2.071, 18.371, 16.97], [3.683, 22.892, 17.156], [5.371, 20.573, 17.17], [2.154, 25.12, 17.27], [4.684, 11.549, 17.277], [6.363, 9.373, 17.191], [2.921, 13.92, 17.304], [4.531, 18.376, 17.124], [6.264, 16.146, 17.143], [2.768, 20.646, 17.175], [4.701, 25.12, 17.007], [6.132, 22.877, 17.021], [2.979, 27.406, 17.046], [5.479, 10.448, 19.137], [2.116, 8.178, 19.077], [3.781, 12.724, 19.129], [5.444, 17.269, 19.095], [2.068, 15.016, 19.127], [3.739, 19.512, 19.102], [5.437, 24.031, 19.083], [2.028, 21.776, 19.103], [3.798, 26.28, 19.056], [2.915, 10.455, 19.095], [4.626, 8.18, 19.064], [6.319, 12.723, 19.092], [2.932, 17.265, 19.069], [4.642, 15.008, 19.101], [6.298, 19.503, 19.089], [2.918, 24.006, 19.163], [4.584, 21.779, 19.105], [6.3, 26.285, 19.116], [3.772, 9.337, 21.085], [5.459, 27.415, 21.085], [2.084, 11.597, 21.085], [3.772, 16.116, 21.085], [5.459, 13.857, 21.085], [2.084, 18.376, 21.085], [3.772, 22.895, 21.085], [5.459, 20.636, 21.085], [2.084, 25.155, 21.085], [4.615, 11.597, 21.085], [6.302, 9.337, 21.085], [2.928, 13.857, 21.085], [4.615, 18.376, 21.085], [6.302, 16.116, 21.085], [2.928, 20.636, 21.085], [4.615, 25.155, 21.085], [6.302, 22.895, 21.085], [2.928, 27.415, 21.085], [5.459, 10.467, 23.077], [2.084, 8.207, 23.077], [3.772, 12.727, 23.077], [5.459, 17.246, 23.077], [2.084, 14.986, 23.077], [3.772, 19.506, 23.077], [5.459, 24.025, 23.077], [2.084, 21.766, 23.077], [3.772, 26.285, 23.077], [2.928, 10.467, 23.077], [4.615, 8.207, 23.077], [6.302, 12.727, 23.077], [2.928, 17.246, 23.077], [4.615, 14.986, 23.077], [6.302, 19.506, 23.077], [2.928, 24.025, 23.077], [4.615, 21.766, 23.077], [6.302, 26.285, 23.077]]}, "structure_relaxed_by_DFT": {"cell_angstrom": [[5.061, 0.0, 0.0], [0.0, 20.337, 0.0], [0.0, 0.0, 28.577]], "elements": ["O", "O", "O", "O", "O", "O", "O", "O", "Zr", "Zr", "Zr", "Zr", "Zr", "Zr", "Zr", "Zr", "O", "O", "O", "O", "O", "O", "O", "O", "O", "O", "O", "O", "O", "O", "O", "O", "Zr", "Zr", "Zr", "Zr", "Zr", "Zr", "Zr", "Zr", "O", "O", "O", "O", "O", "O", "O", "O", "O", "O", "O", "O", "O", "O", "O", "O", "Zr", "Zr", "Zr", "Zr", "Zr", "Zr", "Zr", "Zr", "O", "O", "O", "O", "O", "O", "O", "O", "O", "O", "O", "O", "O", "O", "O", "O", "Zr", "Zr", "Zr", "Zr", "Zr", "Zr", "Zr", "Zr", "O", "O", "O", "O", "O", "O", "O", "O", "Al", "Al", "Al", "Al", "Al", "Al", "Al", "Al", "Al", "Co", "Co", "Co", "Co", "Co", "Co", "Co", "Co", "Co", "Al", "Al", "Al", "Al", "Al", "Al", "Al", "Al", "Al", "Co", "Co", "Co", "Co", "Co", "Co", "Co", "Co", "Co", "Al", "Al", "Al", "Al", "Al", "Al", "Al", "Al", "Al", "Co", "Co", "Co", "Co", "Co", "Co", "Co", "Co", "Co", "Al", "Al", "Al", "Al", "Al", "Al", "Al", "Al", "Al", "Co", "Co", "Co", "Co", "Co", "Co", "Co", "Co", "Co"], "positions_angstrom": [[0.03, 1.287, 5.5], [0.03, 6.371, 5.5], [0.03, 11.456, 5.5], [0.03, 16.54, 5.5], [2.5, 4.002, 5.714], [2.5, 9.087, 5.714], [2.5, 14.171, 5.714], [2.5, 19.255, 5.714], [1.214, 2.564, 6.45], [1.214, 7.648, 6.45], [1.214, 12.732, 6.45], [1.214, 17.817, 6.45], [3.838, 5.182, 6.616], [3.838, 10.267, 6.616], [3.838, 15.351, 6.616], [3.838, 0.098, 6.616], [2.753, 1.661, 7.29], [2.753, 6.746, 7.29], [2.753, 11.83, 7.29], [2.753, 16.914, 7.29], [0.113, 3.856, 7.591], [0.113, 8.94, 7.591], [0.113, 14.025, 7.591], [0.113, 19.109, 7.591], [0.116, 1.322, 8.09], [0.116, 6.406, 8.09], [0.116, 11.491, 8.09], [0.116, 16.575, 8.09], [2.794, 4.3, 8.458], [2.794, 9.384, 8.458], [2.794, 14.468, 8.458], [2.794, 19.553, 8.458], [3.843, 2.582, 9.055], [3.843, 7.666, 9.055], [3.843, 12.75, 9.055], [3.843, 17.835, 9.055], [1.164, 5.119, 9.337], [1.164, 10.203, 9.337], [1.164, 15.288, 9.337], [1.164, 0.035, 9.337], [2.177, 1.831, 9.902], [2.177, 6.916, 9.902], [2.177, 12.0, 9.902], [2.177, 17.084, 9.902], [4.868, 3.814, 10.425], [4.868, 8.898, 10.425], [4.868, 13.982, 10.425], [4.868, 19.066, 10.425], [4.868, 1.271, 10.615], [4.868, 6.356, 10.615], [4.868, 11.44, 10.615], [4.868, 16.524, 10.615], [2.202, 4.322, 11.106], [2.175, 9.438, 11.15], [2.203, 14.532, 11.127], [2.167, 19.621, 11.13], [1.165, 2.523, 11.649], [1.137, 7.654, 11.708], [1.154, 12.735, 11.684], [1.152, 17.816, 11.721], [3.836, 5.147, 11.966], [3.857, 10.203, 12.0], [3.841, 15.309, 12.02], [3.879, -0.013, 12.001], [2.722, 1.738, 12.825], [2.788, 6.87, 12.581], [2.83, 11.957, 12.546], [2.671, 16.968, 12.75], [0.19, 3.885, 12.923], [0.126, 8.899, 13.022], [0.171, 14.07, 12.899], [0.045, 19.03, 12.94], [0.143, 1.27, 13.173], [0.111, 6.342, 13.392], [0.131, 11.45, 13.328], [0.026, 16.601, 13.454], [2.938, 4.36, 13.752], [2.864, 9.353, 13.842], [2.925, 14.494, 13.856], [2.79, 19.592, 13.768], [4.073, 2.713, 14.262], [3.781, 7.594, 14.401], [3.886, 12.752, 14.356], [3.939, 18.085, 14.473], [1.192, 4.977, 14.569], [1.183, 10.15, 14.581], [1.276, 15.379, 14.515], [1.583, 0.617, 14.634], [3.398, 1.334, 15.598], [2.155, 6.681, 15.268], [2.252, 11.814, 15.125], [2.173, 17.067, 15.505], [1.081, 2.704, 15.027], [0.213, 8.617, 15.669], [0.345, 13.743, 15.283], [0.203, 19.469, 15.544], [3.823, 9.381, 17.016], [5.496, 27.426, 16.964], [2.239, 11.627, 16.949], [3.805, 16.128, 17.049], [5.448, 13.883, 17.059], [2.084, 18.373, 16.971], [3.697, 22.899, 17.143], [5.376, 20.587, 17.155], [2.166, 25.131, 17.254], [4.71, 11.576, 17.212], [6.383, 9.398, 17.153], [2.942, 13.936, 17.258], [4.541, 18.39, 17.087], [6.297, 16.15, 17.087], [2.762, 20.643, 17.127], [4.716, 25.132, 16.956], [6.144, 22.89, 16.991], [2.982, 27.422, 17.015], [5.486, 10.462, 19.092], [2.122, 8.19, 19.038], [3.797, 12.733, 19.081], [5.47, 17.279, 19.05], [2.085, 15.022, 19.089], [3.754, 19.523, 19.067], [5.452, 24.038, 19.045], [2.039, 21.791, 19.063], [3.807, 26.293, 19.023], [2.926, 10.461, 19.065], [4.628, 8.196, 19.029], [6.329, 12.731, 19.048], [2.953, 17.275, 19.042], [4.658, 15.022, 19.07], [6.312, 19.515, 19.059], [2.939, 24.019, 19.122], [4.593, 21.786, 19.072], [6.3, 26.296, 19.069], [3.782, 9.348, 21.046], [5.469, 27.426, 21.046], [2.095, 11.608, 21.046], [3.782, 16.127, 21.046], [5.469, 13.867, 21.046], [2.095, 18.387, 21.046], [3.782, 22.906, 21.046], [5.469, 20.646, 21.046], [2.095, 25.166, 21.046], [4.626, 11.608, 21.046], [6.313, 9.348, 21.046], [2.939, 13.867, 21.046], [4.626, 18.387, 21.046], [6.313, 16.127, 21.046], [2.939, 20.646, 21.046], [4.626, 25.166, 21.046], [6.313, 22.906, 21.046], [2.939, 27.426, 21.046], [5.47, 10.478, 23.039], [2.095, 8.218, 23.039], [3.782, 12.738, 23.039], [5.47, 17.257, 23.039], [2.095, 14.997, 23.039], [3.782, 19.517, 23.039], [5.47, 24.036, 23.039], [2.095, 21.776, 23.039], [3.782, 26.296, 23.039], [2.939, 10.478, 23.039], [4.626, 8.218, 23.039], [6.313, 12.738, 23.039], [2.939, 17.257, 23.039], [4.626, 14.997, 23.039], [6.313, 19.517, 23.039], [2.939, 24.036, 23.039], [4.626, 21.776, 23.039], [6.313, 26.296, 23.039]]}, "run_times": ["search of a film's placings with PET-MAD (168 atoms): 389 s on 16 vCPUs (AMD EPYC).", "r²SCAN+rVV10 relaxation of a slab, 5 runs (72 to 168 atoms): 76 to 863 s each on 16 vCPUs (AMD EPYC, Intel Xeon).", "r²SCAN+rVV10 levels of a slab (168 atoms): 183 s on 16 vCPUs (Intel Xeon)."]}